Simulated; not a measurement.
{"formula": "C11H11Cl4N3OPd", "space_group": "P-1", "property": "electric field gradients and quadrupole couplings", "method": {"name": "r²SCAN+rVV10", "program": "dft", "known_error": "In our tests on 74 crystals, 83 quadrupole couplings of various elements lay typically 10% from the measured ones, and within 25% four times in five, though small ones can be far off."}, "notes": ["The gradients are for atoms at rest. Vzz is the tensor's principal value of largest size. A coupling is the size of eQVzz/h, for the isotope's tabulated quadrupole moment Q (Stone, IAEA, INDC(NDS)-0833, 2021). A site's number counts its element's sites in the structure's order.", "Our tests had no ²H, and no ¹⁴N in a molecule. Where water or a CH₃, NH₃ or NH₄ group turns, a measured coupling is an average, and can be far smaller."], "caution": "Some of these results are doubtful; see the notes after them.", "values": {"sites": {"Pd": {"Vzz_1e21_V_per_m2": null}, "C1": {"Vzz_1e21_V_per_m2": -3.57, "asymmetry": 0.71}, "C2": {"Vzz_1e21_V_per_m2": -3.51, "asymmetry": 0.73}, "C3": {"Vzz_1e21_V_per_m2": 3.54, "asymmetry": 0.32}, "C4": {"Vzz_1e21_V_per_m2": -3.51, "asymmetry": 0.8}, "C5": {"Vzz_1e21_V_per_m2": 2.45, "asymmetry": 0.37}, "C6": {"Vzz_1e21_V_per_m2": -3.51, "asymmetry": 0.89}, "C7": {"Vzz_1e21_V_per_m2": 3.26, "asymmetry": 0.38}, "C8": {"Vzz_1e21_V_per_m2": 2.74, "asymmetry": 0.6}, "C9": {"Vzz_1e21_V_per_m2": -3.38, "asymmetry": 0.67}, "C10": {"Vzz_1e21_V_per_m2": 3.27, "asymmetry": 0.18}, "C11": {"Vzz_1e21_V_per_m2": 3.05, "asymmetry": 0.66}, "O": {"Vzz_1e21_V_per_m2": -16.3, "asymmetry": 0.03, "isotope": "17O", "quadrupole_coupling_size_MHz": 10.1, "highest_NQR_line_MHz": 3.03}, "N1": {"Vzz_1e21_V_per_m2": 1.64, "asymmetry": 0.49, "isotope": "14N", "quadrupole_coupling_size_MHz": 0.811, "highest_NQR_line_MHz": 0.707}, "N2": {"Vzz_1e21_V_per_m2": 2.22, "asymmetry": 0.87, "isotope": "14N", "quadrupole_coupling_size_MHz": 1.1, "highest_NQR_line_MHz": 1.06}, "N3": {"Vzz_1e21_V_per_m2": -6.68, "asymmetry": 0.36, "isotope": "14N", "quadrupole_coupling_size_MHz": 3.3, "highest_NQR_line_MHz": 2.77}, "H1": {"Vzz_1e21_V_per_m2": 2.68, "asymmetry": 0.07, "isotope": "2H", "quadrupole_coupling_size_MHz": 0.185, "highest_NQR_line_MHz": 0.142}, "H2": {"Vzz_1e21_V_per_m2": 2.89, "asymmetry": 0.14, "isotope": "2H", "quadrupole_coupling_size_MHz": 0.199, "highest_NQR_line_MHz": 0.156}, "H3": {"Vzz_1e21_V_per_m2": 2.63, "asymmetry": 0.12, "isotope": "2H", "quadrupole_coupling_size_MHz": 0.182, "highest_NQR_line_MHz": 0.142}, "H4": {"Vzz_1e21_V_per_m2": 2.61, "asymmetry": 0.07, "isotope": "2H", "quadrupole_coupling_size_MHz": 0.18, "highest_NQR_line_MHz": 0.138}, "H5": {"Vzz_1e21_V_per_m2": 2.71, "asymmetry": 0.03, "isotope": "2H", "quadrupole_coupling_size_MHz": 0.187, "highest_NQR_line_MHz": 0.142}, "H6": {"Vzz_1e21_V_per_m2": 2.77, "asymmetry": 0.09, "isotope": "2H", "quadrupole_coupling_size_MHz": 0.191, "highest_NQR_line_MHz": 0.148}, "H7": {"Vzz_1e21_V_per_m2": 2.75, "asymmetry": 0.08, "isotope": "2H", "quadrupole_coupling_size_MHz": 0.19, "highest_NQR_line_MHz": 0.146}, "H8": {"Vzz_1e21_V_per_m2": 2.71, "asymmetry": 0.08, "isotope": "2H", "quadrupole_coupling_size_MHz": 0.187, "highest_NQR_line_MHz": 0.144}, "H9": {"Vzz_1e21_V_per_m2": 2.87, "asymmetry": 0.07, "isotope": "2H", "quadrupole_coupling_size_MHz": 0.199, "highest_NQR_line_MHz": 0.152}, "H10": {"Vzz_1e21_V_per_m2": 3.22, "asymmetry": 0.22, "isotope": "2H", "quadrupole_coupling_size_MHz": 0.223, "highest_NQR_line_MHz": 0.179}, "H11": {"Vzz_1e21_V_per_m2": 2.82, "asymmetry": 0.09, "isotope": "2H", "quadrupole_coupling_size_MHz": 0.195, "highest_NQR_line_MHz": 0.151}, "Cl1": {"Vzz_1e21_V_per_m2": 16.8, "asymmetry": 0.06, "Vzz_axis": "towards a neighbouring Pd", "isotope": "35Cl", "quadrupole_coupling_size_MHz": 33.1, "highest_NQR_line_MHz": 16.6}, "Cl2": {"Vzz_1e21_V_per_m2": 19.3, "asymmetry": 0.08, "Vzz_axis": "towards a neighbouring Pd", "isotope": "35Cl", "quadrupole_coupling_size_MHz": 38.1, "highest_NQR_line_MHz": 19.1}, "Cl3": {"Vzz_1e21_V_per_m2": 17.3, "asymmetry": 0.07, "Vzz_axis": "towards a neighbouring Pd", "isotope": "35Cl", "quadrupole_coupling_size_MHz": 34.2, "highest_NQR_line_MHz": 17.1}, "Cl4": {"Vzz_1e21_V_per_m2": 16.9, "asymmetry": 0.28, "Vzz_axis": "towards a neighbouring Pd", "isotope": "35Cl", "quadrupole_coupling_size_MHz": 33.5, "highest_NQR_line_MHz": 17.0}}}, "structure": {"cell": {"a": 6.827, "b": 8.078, "c": 13.589, "alpha": 103.35, "beta": 93.06, "gamma": 105.91}, "sites": [["Pd", "2i", 0.0329, 0.3119, 0.2658], ["C", "2i", 0.1668, 0.3215, 0.9514], ["C", "2i", 0.224, 0.9734, 0.4881], ["C", "2i", 0.2343, 0.4886, 0.017], ["C", "2i", 0.3008, 0.7996, 0.5932], ["C", "2i", 0.3198, 0.1268, 0.5615], ["C", "2i", 0.3256, 0.2046, 0.0659], ["C", "2i", 0.3476, 0.514, 0.1106], ["C", "2i", 0.4001, 0.9488, 0.6696], ["C", "2i", 0.409, 0.1165, 0.6547], ["C", "2i", 0.393, 0.3697, 0.1356], ["C", "2i", 0.4223, 0.7027, 0.1747], ["O", "2i", 0.4195, 0.8248, 0.1367], ["N", "2i", 0.2152, 0.1862, 0.9779], ["N", "2i", 0.2154, 0.8144, 0.5056], ["N", "2i", 0.5024, 0.2753, 0.726], ["H", "2i", 0.0789, 0.2907, 0.8773], ["H", "2i", 0.1453, 0.7023, 0.448], ["H", "2i", 0.1727, 0.0617, 0.9267], ["H", "2i", 0.1546, 0.972, 0.414], ["H", "2i", 0.2036, 0.6002, -0.0052], ["H", "2i", 0.2915, 0.666, 0.5981], ["H", "2i", 0.3259, 0.254, 0.5463], ["H", "2i", 0.3576, 0.0866, 0.0783], ["H", "2i", 0.4691, 0.9352, 0.7393], ["H", "2i", 0.4749, 0.6142, 0.301], ["H", "2i", 0.4878, 0.3817, 0.2048], ["Cl", "2i", 0.041, 0.4171, 0.7081], ["Cl", "2i", 0.0833, 0.0349, 0.2439], ["Cl", "2i", 0.2005, 0.7971, 0.88], ["Cl", "2i", 0.2893, 0.4277, 0.4035]], "relaxed_in": "r²SCAN+rVV10", "starting_structure": "a measured one from the Crystallography Open Database"}, "ground_state": {"method": "r²SCAN+rVV10", "program": "dft", "energy_above_hull_meV_per_atom": 201, "magnetic_order": "none"}, "notes_on_the_results": {"notes": ["In 10²¹ V/m², Vzz comes out as −17.9 (asymmetry 0.02) at Pd. That isn't given as a value, since it's what is left of large parts that cancel, on which our codes have disagreed.", "By Löwdin's projections, Cl2's p orbital along the axis of Vzz holds 1.62 electrons, and the two across it 1.95 each on average; Cl3's p orbital along the axis of Vzz holds 1.65 electrons, and the two across it 1.94 each on average; Cl4's p orbital along the axis of Vzz holds 1.65 electrons, and the two across it 1.95 each on average. These counts move charge from anions to cations, so they compare only between sites with like neighbours, and to about 0.03 electron. In our tests such counts followed large changes of a gradient, but not always those of about 10%.", "Where the asymmetry is near 1, Vzz's sign and axis say little.", "The remaining notes are on the crystal's structure and ground state.", "In our tests on crystals of molecules, so narrow a gap in r²SCAN+rVV10 was typically 25 to 40% narrower than HSE06's."]}, "run_times": {"this_property": ["r²SCAN+rVV10 single point with electric field gradients (62 atoms, 64 k-points): 19 s on 16 vCPUs (AMD EPYC).", "r²SCAN+rVV10 single point (62 atoms, 64 k-points): 89 s on 16 vCPUs (Intel Xeon).", "Together these used 29 vCPU-minutes."]}}